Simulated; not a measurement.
{"formula": "ZrTe2", "space_group": "P6_3mc", "property": "optical response and colour of a metal", "method": {"name": "r²SCAN+rVV10", "program": "dft", "known_error": "In our tests on 21 metals, its reflectance near 633 nm missed the measured one by 4 percentage points in the median, but by 19 to 28 in copper, TiN and AuAl₂, and in an earlier test by 38 in VN."}, "notes": ["The spectrum is that of independent particles, without local fields or spin–orbit coupling. The free electrons' damping isn't calculated, but taken as 0.1 eV. The transitions between bands are smeared by 0.1 eV, and their lifetimes, which would smooth peaks and dips, are left out.", "A reflectance is a flat surface's at normal incidence, and the colour is that of its mirror reflection in daylight. They and ε are means over polarisations. The film is free-standing and has that mean ε, and the sunlight is AM1.5G. The sphere is far smaller than the wavelength, and a value for a range is a mean over photon energy. The dip is the lowest clear local minimum from 390 to 750 nm, and its place is only rough.", "Local fields would change ε most for light polarised perpendicular to its layers."], "caution": "Some of these results are doubtful; see the notes after them.", "values": {"unscreened_plasma_energy_of_free_electrons_eV": null, "polarisation_of_plasmon_and_onset": "none, as they are those of the mean ε", "lowest_plasmon_eV": null, "interband_onset_eV": null, "reflectance_percent": {"450 nm": 25, "550 nm": 29, "633 nm": 47, "650 nm": 49}, "permittivity_at_633_nm": {"ε1": -0.52, "ε2": 7.6}, "dip_in_reflectance": {"wavelength_nm": 500, "reflectance_percent": 22}, "interband_ε2": {"0.5 eV": 0.07, "0.75 eV": 3.9, "1 eV": 13, "1.25 eV": 26, "1.5 eV": 26, "2 eV": 7.0, "3 eV": 5.6, "5 eV": 9.1}, "plasmonic_quality_−ε1/ε2_at_633_nm": 0.07, "colour_CIELAB": {"L*": 63, "a*": 17, "b*": 11, "C*": 20}, "sunlight_absorbed_by_an_opaque_piece_percent": 58, "daylight_through_a_10_nm_film_percent": 60, "width_of_hyperbolic_range_eV": 0.03, "absorption_of_a_small_sphere_in_water_um2_per_um3": {"400 to 700 nm": 17, "700 to 1350 nm": 3.8}, "mean_interband_ε2_from_800_to_2500_nm": 15}, "structure": {"cell": {"a": 3.991, "c": 13.755}, "sites": [["Zr", "2b", "1/3", "2/3", 0], ["Te", "2a", 0, 0, 0.1291], ["Te", "2b", "1/3", "2/3", 0.3717]], "relaxed_in": "r²SCAN+rVV10", "starting_structure": "a calculated one from the Open Quantum Materials Database"}, "ground_state": {"method": "r²SCAN+rVV10", "program": "dft", "energy_above_hull_meV_per_atom": 9, "magnetic_order": "none"}, "notes_on_the_results": {"notes": ["In this method it is a semimetal, whose few free carriers depend on how the Fermi level is smeared. Their plasma energy comes out about 1.5 eV (1.8 across c and 0.3 along c), which is too rough to count as a value, and the plasmon gets none either.", "Up to 8 eV, the mean ε₂ of the transitions between bands has local peaks of 31 at 1.4 eV and 13 at 4.1 eV. It is already over 1 at 0.3 eV, the lowest energy that is looked at, so no onset is given. But it falls under 1 higher up. Counting only energies below 5 eV, it stays there longest from 0.31 eV, and that stretch ends at 0.65 eV.", "At 633 nm, by axis, ε is −4.8 + 7.7i across c and 8.0 + 7.3i along c. Depending on the polarisation, it reflects 55% across c and 32% along c, a contrast of 23 points.", "Between 0.5 and 5 eV, a small sphere of it in water absorbs with its most prominent peak at 2.15 eV, where its cross-section for each volume is 29 μm² per μm³ and ε is −1.7 + 5.1i for the polarisation that absorbs most. By 5 eV that cross-section has risen further, to 52. The sphere's plasmon needs ε₁ near −3.5 and a small ε₂.", "From 5.18 eV to 6.03 eV, ε₁ is negative for one polarisation and positive for another, and that is the widest of several such stretches. But to count as hyperbolic it has to be larger in size than ε₂ in both, and no such range is 0.05 eV wide. Within that stretch it comes nearest at 5.49 eV, where ε is −1.2 + 5.7i across c and 1.5 + 7.3i along c.", "The remaining notes are on the crystal's structure and ground state.", "The crystal's relaxation began in space group Cmc2_1 with 6 atoms in the primitive cell, and ended within 0.03 Å of the higher symmetry of space group P6_3mc.", "The crystal lies 9 meV per atom above another structure of this formula, one from the Materials Project in space group P-3m1.", "Spin–orbit coupling takes the ground state's density of states at the Fermi level from 0.21 to 0.29 per eV per atom."]}, "run_times": {"this_property": ["r²SCAN+rVV10 single point with independent-particle optics (6 atoms, 432 k-points, 62 empty bands): 33 min on 4 vCPUs (AMD EPYC)."]}}